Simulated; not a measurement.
{"formula": "PdAgAu2", "space_group": "Fm-3m", "property": "relaxed structure and formation energy", "method": {"name": "r²SCAN", "program": "dft", "known_error": "On alloys and other crystals with few anions or none in our tests, it missed measured formation enthalpies by 0.05 eV per atom and volumes by 1.5% on average. Its competing phases and elements may have used any of our builds. Put on one zero, their energies agreed within 0.13 meV per atom in nine of ten, but about one magnetic run in fifty ended in another state."}, "notes": ["A learned potential took the relaxation's first steps, and DFT finished it. No distortion of lower symmetry was looked for, except any that an order of spins or orbitals brings, so the crystal may be unstable against one.", "The values with spin–orbit coupling rest on a further run, with no atom moved. All the others leave it out.", "The hull is built from a list of measured and predicted phases of these elements, in the same method. Most of those were relaxed by a learned potential and then loosely by DFT, which in a few left the potential's cell as it was.", "In our tests the cohesive energies of 22 transition metals missed by 0.4 eV per atom on average, and a compound carries its elements' errors in proportion.", "The states at the Fermi level are averaged over about 0.1 eV.", "The formation energy is relative to fcc Pd (ferromagnetic in r²SCAN, unlike the real metal; the moments lower that metal by about 10 meV per Pd atom), fcc Ag and fcc Au.", "The relaxed crystal is itself among the listed phases, one from the Materials Project."], "values": {"formation_energy_eV_per_atom": -0.09, "energy_above_hull_meV_per_atom": 31, "cohesive_energy_eV_per_atom": 3.54, "band_gap_eV": 0.0, "states_at_fermi_level_per_eV_per_atom": 0.27, "unenhanced_sommerfeld_coefficient_mJ_per_K2_per_mol_of_atoms": 0.64, "density_g_per_cm3": 14.97, "volume_Å3_per_atom": 16.86, "magnetic_order": "none", "formation_energy_with_spin_orbit_eV_per_atom": -0.087, "band_gap_with_spin_orbit_eV": 0.0, "states_at_fermi_level_with_spin_orbit_per_eV_per_atom": 0.29, "dimensions_of_bonding": 3, "is_polar": false, "nearest_neighbours_Å": {"Ag–Au": 2.8, "Pd–Au": 2.8}, "neighbours": {"Pd": "8 Au at 2.80 Å and 6 Ag at 3.23 Å", "Ag": "8 Au at 2.80 Å and 6 Pd at 3.23 Å", "Au": "4 Ag at 2.80 Å, 4 Pd at 2.80 Å and 6 Au at 3.23 Å"}, "lowest_mixture_of_other_formulas": [{"formula": "PdAg2Au3", "space_group": "P2_1/m", "share_of_atoms": 0.5, "formation_energy_eV_per_atom": -0.105, "structure_is_from": "Alexandria"}, {"formula": "Pd2AgAu3", "space_group": "Fddd", "share_of_atoms": 0.5, "formation_energy_eV_per_atom": -0.126, "structure_is_from": "Alexandria"}], "energy_above_that_mixture_meV_per_atom": 25}, "structure": {"cell": {"a": 6.462}, "sites": [["Pd", "4a", 0, 0, 0], ["Ag", "4b", 0.5, 0.5, 0.5], ["Au", "8c", 0.25, 0.25, 0.25]], "relaxed_in": "r²SCAN", "before_relaxation": {"source": "a calculated one from the Materials Project", "space_group": "Fm-3m", "cell": {"a": 6.471}, "sites": [["Pd", "4a", 0, 0, 0], ["Ag", "4b", 0.5, 0.5, 0.5], ["Au", "8c", 0.25, 0.25, 0.25]]}}, "notes_on_the_results": {"notes": ["The crystal lies 31 meV per atom above another structure of this formula, one from Alexandria in space group P4/mmm. That structure has a formation energy of −0.122 eV per atom and 16.7 Å³ per atom, and is listed with 4 atoms in its primitive cell. On its own mesh of k-points, that structure's gap is zero in r²SCAN.", "No lower state came from starting with parallel spins."]}, "run_times": {"relaxation_and_ground_state": ["The learned potential PET-MAD, first guess at the structure, which DFT may not use (4 atoms): 10 s on 4 vCPUs (AMD EPYC).", "r²SCAN single point, 4 runs (4 atoms): from 5 s (5×5×5 k-mesh, spin-polarised) to 7 s (8×8×8 k-mesh, spin-polarised, light settings) on 4 vCPUs (Intel Xeon), summing to 25 s.", "r²SCAN relaxation, 2 runs (4 atoms): 9 s (8×8×8 k-mesh, 5 steps) and 18 s (15×15×15 k-mesh, 4 steps) on 4 vCPUs (Intel Xeon).", "r²SCAN single point with band energies (4 atoms, 9×9×9 k-mesh, bands at 132 k-points): 11 s on 4 vCPUs (Intel Xeon).", "r²SCAN single point with density of states (4 atoms, 13×13×13 k-mesh): 14 s on 4 vCPUs (Intel Xeon).", "r²SCAN+SOC single point with density of states (4 atoms, 13×13×13 k-mesh): 17 s on 16 vCPUs (Intel Xeon).", "Together these used 10 vCPU-minutes."]}}